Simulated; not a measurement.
{"formula": "Hf6VSb2", "space_group": "P-62m", "property": "magnetic ground state among collinear orders", "method": {"name": "r²SCAN", "program": "our DFT code", "known_error": "On metals of V to Ni other than oxides and halides in our tests, it told rightly whether a magnet has a net moment or is an antiferromagnet in 82 of 96, made strong magnets' net moments 14% too large on average, and gave moments to 13 of 22 that have no magnetic order. Its competing phases and elements may have used any of our builds. Put on one zero, their energies agreed within 0.13 meV per atom in nine of ten, but about one magnetic run in fifty ended in another state."}, "notes": ["The moments are spins alone, and a site's is that within a sphere whose radius is about 0.4 of its atom's shortest bond.", "A label such as Hf2 counts that element's sites, in the structure's order.", "The values with spin–orbit coupling rest on a further run, with no atom moved and the spins started along c. All the others leave it out.", "The polarisation is averaged over about 0.1 eV.", "Moments that are too large can reverse the polarisation's sign, as they do in iron.", "In our tests r²SCAN made most magnetic metals' net moments too large, a few by over half. A weak moment can be several times too large, and even a large one may not be real."], "caution": "Some of these results are doubtful; see the notes after them.", "values": {"magnetic_order": "ferromagnetic", "kind_of_order_is_decided_in_this_method": true, "net_moment_μB_per_formula_unit": 1.02, "magnetisation_T": 0.062, "site_moments_μB": {"Hf2": 0.04, "V": 0.72}, "spin_polarisation_at_fermi_level_percent": 30, "with_spin_orbit": {"sizes_of_spin_moments_μB": {"V": 0.61}, "net_spin_moment_μB_per_formula_unit": 0.87}, "without_it_on_the_same_k_points": {"sizes_of_spin_moments_μB": {"V": 0.66}, "net_spin_moment_μB_per_formula_unit": 0.97}, "list_of_orders": [{"order": "parallel spins", "energy_meV_per_magnetic_atom": 0}, {"order": "spins opposed in none of the V–V pairs at 3.73 Å and 2/3 at 7.67 Å", "energy_meV_per_magnetic_atom": 5.0}, {"order": "spins opposed in half of the V–V pairs at 3.73 Å and none at 7.67 Å", "energy_meV_per_magnetic_atom": 5.4}, {"order": "spins opposed in all of the V–V pairs at 3.73 Å and 2/3 at 7.67 Å", "energy_meV_per_magnetic_atom": 9.7}]}, "structure": {"cell": {"a": 7.671, "c": 3.732}, "sites": [["Hf", "3f", 0.3936, 0, 0], ["Hf", "3g", 0.7576, 0, 0.5], ["V", "1a", 0, 0, 0], ["Sb", "2d", "1/3", "2/3", 0.5]], "relaxed_in": "r²SCAN", "starting_structure": "a calculated one from the Open Quantum Materials Database"}, "ground_state": {"method": "r²SCAN", "program": "our DFT code", "energy_above_hull_meV_per_atom": 17}, "repeats": [{"of": "relaxation and ground state", "report": ["VASP relaxed Hf₆VSb₂ again in r²SCAN, from our DFT code's structure but with its own starting spins, with VASP's own PAW files and energies of the elements. Our DFT code's values are in brackets.", "It has space group P-62m, with a = 7.660 Å (7.671 Å), c = 3.730 Å (3.732 Å), and no atom shifted by more than 0.004 Å within the cell.", "Formation energy: −0.376 eV per atom (−0.373).", "Volume: 21.06 Å³ per atom (21.13).", "Gap: 0.00 eV (0.00).", "Net moment: 1.00 μB per formula unit (1.02).", "Largest site moment: 0.70 μB (0.72).", "Magnetism: undecided, since the lowest states are too close to rank with confidence. One has opposed spins and no net moment, and the results here are for another, which is ferromagnetic, with a net moment of 1.00 μB per formula unit (μ₀M = 0.062 T). The moments within atomic spheres, whose radii are about 0.4 of each atom's shortest bond and so grow with it, are Hf2 0.03, V 0.70 μB. DFT often gives a metal weak moments that the real one lacks, so these may not be real.", "This is the lowest state found from seven collinear starts. On the structure relaxed from parallel spins, rougher runs with fewer k-points give the states these energies in meV per V, by the share of V–V pairs that are opposed: none at 3.73 Å and 2/3 at 7.66 Å, −2.3; parallel, 0; half at 3.73 Å and none at 7.66 Å, +2.7; all at 3.73 Å and 2/3 at 7.66 Å, +6.3. With each relaxed and with the full k-points, the best other state lies 3.7 meV per V higher. The list leaves out further states, from +6.9 up."], "run_times": {"this_calculation": ["VASP, r²SCAN single point, 6 runs (light settings): from 3.1 min (9 atoms, 45 k-points, spin-polarised) to 38 min (18 atoms, 80 k-points, spin-polarised) on 4 vCPUs, summing to 69 min.", "VASP, r²SCAN single point, 7 runs (spin-polarised): from 6.2 min (9 atoms, 297 k-points) to 4.1 h (36 atoms, 48 k-points, light settings) on 16 vCPUs, summing to 7.3 h.", "The learned potential PET-OMat, finite-difference Hessian to precondition DFT's relaxation, 2 runs: 8 s (9 atoms) and 12 s (18 atoms) on 4 vCPUs (AMD EPYC).", "VASP, r²SCAN relaxation (9 atoms, 128 k-points, spin-polarised, 4 steps): 16 min on 16 vCPUs (AMD EPYC).", "VASP, r²SCAN relaxation (18 atoms, 198 k-points, spin-polarised, 4 steps): 66 min on 32 vCPUs (AMD EPYC).", "VASP, r²SCAN single point with band energies (9 atoms, 396 k-points, bands at 84 k-points, spin-polarised): 13 min on 16 vCPUs (AMD EPYC).", "Together these used 165 vCPU-hours."]}}], "notes_on_the_results": {"notes": ["By their coarse meshes of k-points, the list's energies can be several meV off.", "This is the lowest state found from eight collinear starts. The list's distances and energies, per V, are from rougher runs with fewer k-points, on the structure relaxed from parallel spins. With the full k-points, and relaxed only where that promised a gain, the best other state lies 4.0 meV per V higher. The list leaves out further states, from +10.3 up."]}}